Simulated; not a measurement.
{"formula": "Hf3GeO8", "space_group": "P-43m", "property": "point defect", "of": {"defect": "Hf vacancy"}, "method": {"name": "r²SCAN supercell at one k-point, searched from several starting structures in PBEsol, relaxed in VASP, given its energies by single points in our DFT code, corrected for its size, and set against HSE06's band edges", "program": "VASP 6.6.1 for the supercells' structures, with our DFT code for their energies, our DFT code for the band edges and the permittivity, and pydefect 0.10.1 for the correction", "known_error": "This sort of defect wasn't checked systematically, but donors' levels deeper than 0.1 eV were 0.4 eV from measured ones on average, and anion vacancies' 0.6 eV; formation energies were 0.5 eV off for Schottky and Frenkel pairs, nearly all in halides, and a like calculation of neutral oxygen vacancies was 0.8 eV off. All those tests but the oxygen vacancies' had VASP's energies for the supercells, and not our DFT code's. The cells weren't relaxed again in our DFT code, which would usually change the energies only slightly."}, "notes": ["At a charge of −2 or above, the vacancy's holes can bond the anions around it in many ways. So further starting structures brought those anions together, or moved one towards the empty site. The most promising new structures, if any, were also relaxed in r²SCAN, and count where it finds them clearly lower. A still lower one isn't ruled out.", "The remaining notes are on the crystal's structure and ground state.", "The gap in r²SCAN is typically 20 to 30% too narrow, by our tests."], "caution": "Some of these results are doubtful; see the notes after them.", "values": {"host_band_gap_eV": 6.1, "stable_charges": null, "transition_levels": [{"charges": "+2/+1", "above_valence_band_eV": null, "below_conduction_band_eV": null}, {"charges": "+1/0", "above_valence_band_eV": null, "below_conduction_band_eV": null}, {"charges": "0/-1", "above_valence_band_eV": null, "below_conduction_band_eV": null}, {"charges": "-1/-2", "above_valence_band_eV": null, "below_conduction_band_eV": null}, {"charges": "-2/-4", "above_valence_band_eV": null, "below_conduction_band_eV": null}], "formation_energy_with_fermi_level_at_valence_band_top_eV": {"+2": 4.91, "+1": 6.07, "0": null, "-1": 8.41, "-2": null, "-4": 14.0}, "formation_energy_with_fermi_level_in_mid_gap_eV": 1.79, "growth_for_these_energies": {"favours_the_defect": "most", "chemical_potentials_from_elements_at_0_K_eV": {"Hf": -9.21}, "in_equilibrium_with": ["the phases into which the crystal would decompose, in its place", "O₂ gas at 1000 K and 1 bar", "solid HfO₂ from the Materials Project"]}, "opposite_growth": {"chemical_potentials_from_elements_at_0_K_eV": {"Hf": -5.84}, "in_equilibrium_with": ["the phases into which the crystal would decompose, in its place", "elemental Ge", "solid HfO₂ from the Materials Project", "solid HfGeO₄ from the Materials Project"], "adds_to_formation_energy_eV": 3.36}, "unpaired_electrons": {"+2": 0, "+1": 1, "0": 0, "-1": 1, "-2": 0, "-4": 0}}, "structure": {"cell": {"a": 5.036}, "sites": [["Hf", "3c", 0, 0.5, 0.5], ["Ge", "1a", 0, 0, 0], ["O", "4e", 0.2043, 0.2043, 0.2043], ["O", "4e", 0.6997, 0.6997, 0.6997]], "relaxed_in": "r²SCAN", "starting_structure": "a calculated one from the Alexandria database"}, "ground_state": {"method": "r²SCAN", "program": "our DFT code", "energy_above_hull_meV_per_atom": 13, "magnetic_order": "none"}, "notes_on_the_results": {"notes": ["Charges from +2 to −4 were calculated, in a supercell of 96 atoms whose images lie 10.1 Å apart. There, at one mean-value k-point, away from Γ, VASP relaxed 55 defect structures with PBEsol, and then, with r²SCAN, the best at each charge that the defect held. A relaxation stops, often at its first step in the second functional, once it is predicted to gain under 4 meV more in the first or 8 meV in the second, and that gain is counted. One that runs out of steps may have up to 50 meV left. The size correction (after Kumagai and Oba) uses a static permittivity of 19.7.", "Aligned by the mean electrostatic potential, HSE06's valence-band top lies 0.74 eV below r²SCAN's, and its conduction-band bottom 0.50 eV above r²SCAN's, whose gap is 4.86 eV with the supercell's settings. These values leave out spin–orbit coupling, which hardly changes the ground state's gap. Unless it is said below, a deep level stays put while those edges move, so its depth changes by that edge's shift.", "The formation energies and levels are from single points in our DFT code with r²SCAN, at the same k-point, on the structures that VASP relaxed: the perfect cell's and the defect's at charges of +2, +1, 0, −1, −2 and −4, and also as the trapped hole distorts it. The elements' energies are our DFT code's too, as the chemical potentials are. The structures, the spins, the orbitals that decide which states count and the relaxation that follows a capture are VASP's. So are r²SCAN's own gap and band edges above. Any other structure's energy is VASP's, plus the two codes' difference at the nearest of those charges.", "At a charge of −4, its 8 nearest O (at first 2.08 to 2.34 Å away) move about 0.25 Å outwards. At a charge of −1, with one unpaired electron and 92% of the atoms' spin on two O, its 8 nearest O (at first 2.08 to 2.34 Å away) move by up to 0.4 Å outwards and 0.4 Å inwards, and two O have formed a bond of 1.35 Å. At a charge of +1, with one unpaired electron and 81% of the atoms' spin on two O, one O atom nearby moves 2.2 Å, into the empty site, and then has 2 O at 1.29 to 1.53 Å. At a charge of +2, one O atom nearby moves 2.3 Å, into the empty site, and then has 1 O at 1.21 Å, while one other O atom moves 1.3 Å towards the site.", "At a charge of −2 it or the atoms near it can rearrange, but the best such structure that was found misses being stable by 0.16 eV where it comes nearest: its 8 nearest O (at first 2.08 to 2.34 Å away) move by up to 0.4 Å outwards and 0.3 Å inwards, and two O have formed a bond of 1.49 Å.", "These energies put the crystal 13 meV per atom above its competing phases of other formulas, which is within the functional's error, so it is taken as level with them, which narrows the chemical potentials' range or fixes them.", "The following capture's numbers are only for information, and aren't settled, since the energy of one of its two charges isn't. At a charge of −1 the defect can capture an electron from the conduction-band bottom, which frees 4.08 eV. The atoms then move, and give 1.29 eV to phonons, so the emission peaks at 2.79 eV. Of that relaxation, 0.38 eV is the correction for the cell's size, mostly for the ions' polarisation beyond it. The motion and its forces are only those within the cell. By the forces that set off that motion, the phonons' mean energy is 84 meV, and so the Huang–Rhys factor is 15. That makes the band 0.78 eV wide at half its height in the cold, and 0.81 eV at 300 K. The two states' parabolas cross 1.5 eV up, which is the classical barrier to capture without light. Any error in HSE06's gap passes into these energies. This capture is at the level (−1/−2), 2.02 eV above the valence-band top and 4.08 eV below the conduction-band bottom. That isn't among the levels above, since the state at a charge of −2 misses being stable by 0.16 eV where it comes nearest. In that state, its 8 nearest O (at first 2.08 to 2.34 Å away) move by up to 0.4 Å outwards and 0.3 Å inwards, and two O have formed a bond of 1.49 Å.", "The closed shell at a charge of 0 came out unstable beside a stable open one, from whose structure it wasn't started. So a lower form or spin of it may have been missed, and its energy and levels aren't settled. The closed shell at a charge of −2 came out unstable beside a stable open one, from whose structure it wasn't started. So a lower form or spin of it may have been missed, and its energy and levels aren't settled. A separate search, for the crystal's neutral vacancies, which our DFT code relaxed from a learned potential's guesses, found this defect lower, with a formation energy at the valence-band top of 7.08 eV at a charge of 0. So which charges are stable isn't settled, nor is any level or energy that this undercuts.", "These numbers aren't settled, and are only for information. The charges that came out stable are +2, +1, −1 and −4. With the Fermi level at the valence-band top, the formation energy came out at 7.65 eV at a charge of 0 and 10.43 eV at −2. Counted from the valence-band top, the runs put the level (+2/+1) at 1.16 eV, the level (+1/−1) at 1.17 eV and the level (−1/−4) at 1.86 eV.", "With the Fermi level at the valence-band top, the formation energy is 12.30 eV at a charge of −3. By these runs that charge is never stable.", "O₂ is taken as no richer than at 1000 K and 1 bar, and all else is at 0 K. With the Fermi level less than 2.60 eV below the conduction-band bottom its energy is below zero, so it would form until it had pushed the Fermi level back.", "The size correction reaches 2.1 eV, so the energy at a charge of −4 is less sure. Its structure at a charge of 0 isn't described here, and may differ by bonds that are broken or made. Only the nearest neighbours are listed, so longer bonds may be left out. HSE06 often makes so wide a gap too narrow, by a few tenths of an eV or, in the widest, by over 2 eV, so levels may lie further from one edge or both than is given, and one just inside the true gap may be missed. The edges' error also passes into the formation energies of charged states, and of those with a shallow or localised carrier.", "Another form of this crystal is 1 meV per atom lower, so this one may be unstable to a distortion that this supercell can't hold."]}, "run_times": {"this_property": ["Our DFT code, r²SCAN single point, 9 runs: from 7 s (12 atoms, 5×5×5 k-mesh) to 3.0 min (95 atoms, 1 k-point, spin-polarised, charged cell) on 4 vCPUs, summing to 14 min.", "Our DFT code, HSE06 single point with band energies (12 atoms, 54 k-points, bands at 1 k-point): 20 s on 16 vCPUs (AMD EPYC).", "Our DFT code, r²SCAN single point with band energies, 2 runs (12 atoms, 128 k-points): 7 s (bands at 4 k-points) and 11 s (bands at 18 k-points) on 4 vCPUs (AMD EPYC).", "Our DFT code, r²SCAN DFPT Γ-point phonons, permittivity and Born charges with their ground state (12 atoms, 5×5×5 k-mesh, further k-points of its own for the field's response): 22 s on 16 vCPUs (AMD EPYC).", "pydefect, finite-size charge corrections, 59 runs: 2 to 6 s each on 4 vCPUs, summing to 3.0 min.", "Its runs, timed or not, include those on the perfect crystal, and any on an element, but not those behind its hull of competing phases."]}}